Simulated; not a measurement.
{"what": "Modifying a surface, as before an etch: added HF, on bare β-Si₃N₄(10-10)", "coverage": "2 HF molecules in the cell, which is 1.5 per nm², or 1/3 for each (1×1) cell of the unreconstructed face", "series": "The coverage changes, through 1, 2, 3, 4, 6 and 9 in the cell.", "method": "Plane-wave PAW DFT in our DFT code, with a smooth cutoff centred on 570 eV, a Γ-centred 2×2 mesh, a dipole correction, and Gaussian smearing of 0.02 eV, extrapolated to zero. Slabs and gases were relaxed in r²SCAN+rVV10. RPBE, rev-vdW-DF2 and HSE06 are single points on the r²SCAN+rVV10 structures and lattice, and of those only rev-vdW-DF2 has dispersion. The cell keeps the untreated lattice, so a modified layer can be strained. Energies have no zero-point, thermal or spin–orbit terms, and none is a barrier. Each slab's energy had a search for lower electronic states, spin-polarised ones included (a lighter one in HSE06). Each gas is the lowest of a few shapes, in each functional's own lowest spin, which needn't be the measured ground state.", "starting_surface": "H₁₂N₄₈Si₃₆, over 132.4 Å². The slab was cut from the bulk crystal, with six planes of Si. Its lowest layers are held at the bulk's places, and their cut bonds are capped with H. Its top was annealed with the learned potential PET-MAD-S 1.6, and r²SCAN+rVV10 then chose among several forms. This is the cleaved face, on which half of the threefold Si atoms have sunk towards a fourth N. It has states in the gap.", "search": "Basin hopping with short anneals, on the learned potentials PET-MAD-XS and PET-MAD-S (1.6), which have no spin, tried 5,117 structures, with the added atoms on the surface, in its bonds and beneath it. The lowest structures with other added elements were also tried here, first on a learned potential. The surface's own atoms could move, but none was added or lost. A structure didn't count if a molecule had come off (but for a hydride that hydrogen bonds hold), if two like added atoms had bonded, if one lay among the held atoms, or if it stood over 6 Å above the starting top. DFT calculated 16 of them and relaxed 14, with PET-MAD-S choosing the optimiser's steps. The lowest in this cell needn't be the real surface's form, nor one that it can reach.", "known_errors": "This surface's values haven't been checked against measurements. On elemental metals, r²SCAN+rVV10 overbound 14 measured adatoms by a mean 12% of their bonds (0.41 eV), and RPBE erred by 5%. Against nine measured enthalpies of reactions among main-group gases, the bare electronic energies were off by a mean 2% (0.16 eV) in r²SCAN+rVV10, 8% in RPBE, 5% in rev-vdW-DF2 and 2% in HSE06. Against four of tungsten's fluorides, which also lack spin–orbit coupling, r²SCAN+rVV10 overbound by a mean 7% (0.9 eV). Removal energies haven't been checked against measurements, and aren't etch rates. They can jump by several eV between coverages, with how well the hole heals. Of about 1,600 whose remaining atoms another calculation also reached, a fifth were over 10% lower with the rest in its lowest known form. RPBE's removal energies can be far below the others'. In one test each on Si, TiN and HfO₂, relaxing the slabs in RPBE at its own volume raised them by 1, 5 and 19% (up to 0.65 eV), which closed under a fifth of that difference. A second search, twice as hard and from another seed, ended over 0.05 eV a cell above or below the first in 3 of 78 plain overlayers, and in 33 of 76 rebuilt layers. Those 33 differed by a median 3% of the mean reaction energy (0.04 eV), and four by over 10%. On the same structures and one k-point, VASP differed from our DFT code by a mean 0.7% in both 173 reaction energies (0.01 eV) and 100 removal energies (0.03 eV). Lower structures can still have been missed. A rebuilt layer's shift of levels depends on the structure that its search ended in, which all the methods share. In 76 such layers a second search moved it by a mean 22% (0.24 eV) in r²SCAN+rVV10, and by up to 2 eV, with a change of sign. It moved 78 plain overlayers' shifts by a mean 4%, and seven of those by 0.05 to 0.5 eV.", "lowest_structure_in_r²SCAN+rVV10": "Back bonds broken in the cell: 3. Added atoms that lie beneath a neighbour, other than H on N, O or a halogen: 0. Still whole: 0 of the 2 HF.", "reaction_energies_eV (negative is downhill)": [{"reaction": "HF(g) → HF(surface, split or whole)", "mean_from_the_starting_surface": {"r²SCAN+rVV10": -4.9, "RPBE": -4.23, "rev-vdW-DF2": -4.54, "HSE06": -4.74}, "methods_on_its_sign": "they agree", "mean_from_1_to_2_in_the_cell": {"r²SCAN+rVV10": -5.01, "RPBE": -4.32, "rev-vdW-DF2": -4.64, "HSE06": -4.86}}], "the_modified_layer": {"about": "All in r²SCAN+rVV10, as means over each group. For the surface's own atoms, two numbers are the values before and after the modification. Bonds are judged by distance. A back bond joins two of the starting surface's atoms, other than H and terminal groups, and counts as broken once it's 25% longer or another atom has gone into it. ICOHP (more negative for a stronger covalent bond, and not a bond energy) and the bond order ICOBI come from our DFT code's own, still provisional projection, and compare only between bonds of the same elements. Bader's charges are left out where their basins are in doubt. Löwdin's depend on the projection, and show only trends.", "added_atoms": [{"atoms": "2 F, bonded to 1 Si", "height_over_those_Å": 1.58, "Bader_charge_e": -0.87, "Löwdin_charge_e": -0.47, "F–Si": {"length_Å": 1.582, "ICOHP_eV": -8.86, "ICOBI": 0.67}}, {"atoms": "2 H, bonded to 1 N", "height_over_those_Å": 0.76, "Bader_charge_e": 0.45, "Löwdin_charge_e": 0.35, "H–N": {"length_Å": 1.016, "ICOHP_eV": -8.61, "ICOBI": 0.82}}], "lowest_and_highest_added_atom_over_the_starting_top_Å": [0.71, 2.0], "mean_distance_to_the_nearest_like_added_atom_Å": {"H": 7.31, "F": 5.82}, "the_surface's_atoms": [{"atoms": "2 N, bonded to 1 H of the added atoms", "rise_Å": -0.04, "Bader_charge_e": [-2.28, -2.04], "change_of_Löwdin_charge_e": 0.05, "back_bonds_an_atom": {"before": 2.0, "kept": 2.0}, "kept_back_bonds": {"to": "Si", "length_Å": [1.614, 1.69], "ICOHP_eV": [-10.63, -8.66], "ICOBI": [1.145, 0.843]}}, {"atoms": "2 Si, bonded to 1 F of the added atoms", "rise_Å": 0.49, "Bader_charge_e": [3.12, 3.27], "change_of_Löwdin_charge_e": 0.15, "back_bonds_an_atom": {"before": 3.0, "kept": 3.0}, "kept_back_bonds": {"to": "N", "length_Å": [1.644, 1.716], "ICOHP_eV": [-9.75, -8.33], "ICOBI": [1.032, 0.796]}}], "broken_back_bonds_in_the_cell": 3}, "levels_eV": {"about": "The edges are the highest filled and lowest empty levels on the mesh, from the vacuum over the top face. The whole slab's are often states of its untreated back, so the upper half's take only levels with a third or more of their weight above about the starting slab's middle, and can jump by 1 eV or more as a level crosses that share. They are a thin slab's, which may be surface states, and aren't the bulk's ionisation energy or electron affinity.", "edges": {"r²SCAN+rVV10": {"before": {"whole_slab": [-5.14, -3.24], "upper_half": [-5.14, -3.24]}, "after": {"whole_slab": [-5.45, -3.06], "upper_half": [-5.45, -3.06]}}, "HSE06": {"before": {"whole_slab": [-5.7, -2.94], "upper_half": [-5.7, -2.94]}, "after": {"whole_slab": [-6.04, -2.81], "upper_half": [-6.04, -2.81]}}}, "rise_of_the_vacuum_level_over_the_held_atoms'_potential": {"r²SCAN+rVV10": -0.33, "RPBE": -0.3, "rev-vdW-DF2": -0.31, "HSE06": -0.33}}, "other_structures": {"others_that_r²SCAN+rVV10_relaxed_to_within_0.01_to_0.2_eV_a_cell": 5}, "structure": {"about": "Relaxed in r²SCAN+rVV10, in Cartesian Å, and without its 36 deepest atoms.", "cell": [[11.558, 0.0, 0.0], [-1.572, 11.451, 0.0], [0.0, 0.0, 26.0]], "added": ["F 10.01 1.51 10.38", "F 5.63 5.33 10.38", "H 6.37 9.45 9.10", "H 2.44 2.81 9.08"], "others": ["Si 10.04 1.59 8.80", "Si 5.69 5.38 8.80", "N 4.12 1.48 8.39", "N 4.82 10.95 8.39", "N 9.10 7.19 8.38", "N -0.19 5.21 8.38", "N 6.94 9.10 8.33", "N 2.00 3.33 8.33", "N 0.13 1.28 8.33", "N 5.16 6.97 8.33", "N 2.94 8.89 8.30", "N 0.76 10.79 8.30", "N 9.52 3.13 8.29", "N 7.29 5.07 8.28", "Si 1.32 9.23 8.21", "Si 3.56 7.35 8.15", "Si -0.85 11.19 8.15", "Si 7.92 3.54 8.14", "N 9.03 0.40 8.13", "N 4.64 4.22 8.13", "N 0.25 8.01 8.09", "N 6.83 2.31 8.08", "N 2.46 6.13 8.06", "N 9.64 9.95 8.06", "Si 7.33 0.65 7.71", "Si 5.12 2.58 7.71", "Si 0.72 6.34 7.69", "Si 10.09 8.26 7.69", "Si 7.95 10.28 7.67", "Si 3.01 4.51 7.67", "Si 8.31 6.21 7.36", "Si 10.51 4.28 7.36", "Si 3.37 0.51 7.34", "Si 3.97 10.06 7.34", "Si 1.08 2.37 7.30", "Si 6.12 8.05 7.30", "N 2.05 1.22 6.38", "N 4.86 8.85 6.38", "N 9.24 5.05 6.38", "N 2.71 10.81 6.37", "N -0.05 3.23 6.35", "N 7.13 7.05 6.35", "N 7.86 10.13 5.94", "N 2.87 4.41 5.94", "N 5.07 2.51 5.94", "N 7.26 0.60 5.94", "N 0.71 6.35 5.93", "N 10.08 8.26 5.93", "Si 6.14 1.52 5.00", "Si 6.75 11.06 5.00", "Si 3.95 3.42 5.00", "Si 8.94 9.15 5.00", "Si -0.43 7.24 5.00", "Si 1.76 5.33 5.00", "Si 2.61 10.73 4.63", "Si 4.80 8.82 4.63", "Si 2.00 1.19 4.63", "Si 6.99 6.91 4.63", "Si 9.18 5.00 4.63", "Si -0.19 3.10 4.63"]}, "run_times": ["r²SCAN+rVV10 relaxation of the starting surface in our DFT code, with other functionals' single points (96 atoms): 328 s on 16 vCPUs (AMD EPYC).", "r²SCAN+rVV10 relaxations of a gas in our DFT code, with other functionals' single points (2 atoms): 1,851 s on 8 vCPUs (AMD EPYC).", "relaxations with the treatment undone, on the learned potential PET-MAD-S (1.6): 36 s on 16 vCPUs (AMD EPYC).", "HSE06 single points in our DFT code, from r²SCAN+rVV10's states, 2 runs (96 to 100 atoms): 386 to 635 s each on 32 vCPUs (Intel Xeon).", "basin hopping on the learned potentials PET-MAD-XS and PET-MAD-S (1.6), 2 runs (100 atoms): 1,167 to 1,427 s each on 16 vCPUs (AMD EPYC, Intel Xeon).", "r²SCAN+rVV10 relaxations of a coverage's candidates in our DFT code, with other functionals' single points (100 atoms): 2,926 s on 16 vCPUs (Intel Xeon).", "relaxations with a learned potential, and not DFT, 2 runs (100 atoms): 2 s each on one shared H100.", "a look for atoms to remove, on the learned potential PET-MAD-S (1.6): 2 s on 16 vCPUs (Intel Xeon)."]}